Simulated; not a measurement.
{"formula": "Sr3LaBi4Cu2O12", "space_group": "P1", "property": "Bader charges", "method": {"name": "r²SCAN+U+rVV10 (U = 3 eV on Cu), with Bader's analysis of the density", "program": "our DFT code", "known_error": "In our tests on over 100 crystals, our DFT code's and VASP's mean charges of an element differed by 0.01 e in the median, and by about 0.3 e at most, in perchlorates, where our DFT code's match a calculation with all the electrons."}, "notes": ["Sites are numbered by element in the order of the structure's list, and are given only where an element's atoms differ by 0.05 e or more.", "A Bader charge is not an oxidation state: in a salt it's usually smaller, and in an alloy it also counts how the atoms share the space.", "Our own script averages the atoms' charges, and gives any maximum of the density on a bond between two like atoms of a non-metal or metalloid to those atoms.", "Electrons between the atoms, as in an electride, count as an atom's unless the density has a maximum there.", "The values leave out spin–orbit coupling.", "The remaining notes are on the crystal's structure and ground state.", "r²SCAN+U+rVV10 can choose the wrong magnetic order, or give one to a crystal that really has none."], "caution": "The crystal's structure or ground state is in some doubt; see the notes after the results.", "structure": {"cell": {"a": 5.312, "b": 5.362, "c": 12.302, "alpha": 91.53, "beta": 99.94, "gamma": 89.89}, "sites": [["Sr", "1a", 0, 0, 0], ["Sr", "1a", 0.1145, 0.0214, 0.291], ["Sr", "1a", 0.4976, 0.4997, 0.9944], ["La", "1a", 0.611, 0.5138, 0.2817], ["Bi", "1a", 0.2403, 0.5515, 0.5228], ["Bi", "1a", 0.3741, 0.019, 0.7701], ["Bi", "1a", 0.7386, 0.0183, 0.5252], ["Bi", "1a", 0.8757, 0.5188, 0.7698], ["Cu", "1a", 0.0558, 0.5094, 0.1415], ["Cu", "1a", 0.5558, 0.0086, 0.1416], ["O", "1a", 0.1372, 0.5004, 0.3548], ["O", "1a", 0.131, 0.9382, 0.5093], ["O", "1a", 0.3135, 0.2644, 0.1484], ["O", "1a", 0.313, 0.7569, 0.1526], ["O", "1a", 0.4732, 0.4267, 0.7812], ["O", "1a", 0.4782, 0.9907, 0.9389], ["O", "1a", 0.636, 0.0617, 0.3573], ["O", "1a", 0.6378, 0.6267, 0.5027], ["O", "1a", 0.8054, 0.2624, 0.1479], ["O", "1a", 0.8056, 0.7552, 0.1522], ["O", "1a", 0.9678, 0.9265, 0.7804], ["O", "1a", 0.9814, 0.4924, 0.9383]], "relaxed_in": "r²SCAN+U+rVV10 (U = 3 eV on Cu)", "starting_structure": "a calculated one from the Alexandria database"}, "values": {"mean_charges_e": {"Sr": 1.61, "La": 2.12, "Bi": 1.56, "Cu": 1.14, "O": -1.29}, "charges_of_unlike_sites_e": {"Bi1": 1.62, "Bi2": 1.5, "Bi3": 1.63, "Bi4": 1.51, "O1": -1.31, "O2": -1.26, "O3": -1.29, "O4": -1.29, "O5": -1.26, "O6": -1.32, "O7": -1.31, "O8": -1.26, "O9": -1.29, "O10": -1.29, "O11": -1.26, "O12": -1.32}, "mean_basin_volumes_Å3": {"Sr": 16.0, "La": 18.2, "Bi": 23.5, "Cu": 8.7, "O": 13.9}}, "ground_state": {"method": "r²SCAN+U+rVV10", "program": "our DFT code", "energy_above_hull_meV_per_atom": 64, "magnetic_order": "ferrimagnetic", "kind_of_order_is_decided_in_this_method": false}, "notes_on_the_results": {"notes": ["The remaining notes are on the crystal's structure and ground state.", "Its opposed Cu moments are equal, as in an antiferromagnet, and it counts as ferrimagnetic only because no symmetry relates their sites.", "The crystal comes out as a metal with its U, which suits insulators: a U favours moments, and an order of charges or orbitals that would open a gap can be missed."]}, "run_times": {"this_property": ["Our DFT code, r²SCAN+U+rVV10 single point with Bader charges (22 atoms, 280 k-points, spin-polarised): 6.7 min on 16 vCPUs (Intel Xeon)."]}}